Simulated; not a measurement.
{"formula": "RbClO3", "space_group": "R3m", "property": "Bader charges", "method": {"name": "r²SCAN, with Bader's analysis of the density", "program": "our DFT code", "known_error": "In our tests on over 100 crystals, our DFT code's and VASP's mean charges of an element differed by 0.01 e in the median, and by about 0.3 e at most, in perchlorates, where our DFT code's match a calculation with all the electrons."}, "notes": ["A Bader charge is not an oxidation state: in a salt it's usually smaller, and in an alloy it also counts how the atoms share the space.", "Our own script averages the atoms' charges, and gives any maximum of the density on a bond between two like atoms of a non-metal or metalloid to those atoms.", "The remaining notes are on the crystal's structure and ground state.", "The gap in r²SCAN is typically 20 to 30% too narrow, by our tests."], "caution": "The crystal's structure or ground state is in some doubt; see the notes after the results.", "structure": {"cell": {"a": 6.077, "c": 8.113}, "sites": [["Rb", "3a", 0, 0, 0], ["Cl", "3a", 0, 0, 0.4665], ["O", "9b", 0.1314, 0.8686, 0.3961]], "relaxed_in": "r²SCAN", "starting_structure": "a measured one from the Crystallography Open Database"}, "values": {"mean_charges_e": {"Rb": 0.9, "Cl": 2.15, "O": -1.02}, "mean_basin_volumes_Å3": {"Rb": 26.1, "Cl": 11.1, "O": 16.4}}, "ground_state": {"method": "r²SCAN", "program": "our DFT code", "energy_above_hull_meV_per_atom": 97, "magnetic_order": "none"}, "notes_on_the_results": {"notes": ["The remaining notes are on the crystal's structure and ground state.", "Learned potentials relaxed some other structures of this formula and put them higher, and DFT didn't calculate them, so one may still be lower."]}, "run_times": {"this_property": ["Our DFT code, r²SCAN single point with Bader charges (5 atoms, 500 k-points): 6 s on 4 vCPUs (AMD EPYC)."]}}